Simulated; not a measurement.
{"formula": "MgNiPt2", "space_group": "I4/mmm", "property": "magnetic ground state among collinear orders", "method": {"name": "r²SCAN", "program": "dft", "known_error": "On metals of V to Ni other than oxides and halides in our tests, it told rightly whether a magnet has a net moment or is an antiferromagnet in 82 of 96, made strong magnets' net moments 14% too large on average, and gave moments to 13 of 22 that have no magnetic order. Its competing phases and elements may have used any of our builds. Put on one zero, their energies agreed within 0.13 meV per atom in nine of ten, but about one magnetic run in fifty ended in another state."}, "notes": ["The moments are spins alone, and a site's is that within a sphere whose radius is about 0.4 of its atom's shortest bond.", "The values with spin–orbit coupling rest on a further run, with no atom moved and the spins started along c. All the others leave it out.", "Moments that are too large can reverse the polarisation's sign, as they do in iron.", "In our tests r²SCAN made most magnetic metals' net moments too large, a few by over half. A weak moment can be several times too large, and even a large one may not be real."], "caution": "Some of these results are doubtful; see the notes after them.", "values": {"magnetic_order": "ferromagnetic", "kind_of_order_is_decided_in_this_method": true, "net_moment_μB_per_formula_unit": 1.36, "magnetisation_T": 0.28, "site_moments_μB": {"Ni": 1.06, "Pt": 0.19}, "spin_polarisation_at_fermi_level_percent": -57, "with_spin_orbit": {"sizes_of_spin_moments_μB": {"Ni": 1.05, "Pt": 0.19}, "net_spin_moment_μB_per_formula_unit": 1.35}, "without_it_on_the_same_k_points": {"sizes_of_spin_moments_μB": {"Ni": 1.06, "Pt": 0.2}, "net_spin_moment_μB_per_formula_unit": 1.37}, "list_of_orders": [{"order": "parallel spins", "energy_meV_per_magnetic_atom": 0}, {"order": "spins opposed in all of the Ni–Ni pairs at 3.95 Å, half at 4.60 Å and none at 7.30 Å", "energy_meV_per_magnetic_atom": 8.1}, {"order": "spins opposed in all of the Ni–Ni pairs at 3.95 Å, half at 4.60 Å and all at 7.30 Å", "energy_meV_per_magnetic_atom": 9.5}, {"order": "spins opposed in half of the Ni–Ni pairs at 3.95 Å, half at 4.60 Å and all at 7.30 Å", "energy_meV_per_magnetic_atom": 63}]}, "structure": {"cell": {"a": 3.951, "c": 7.299}, "sites": [["Mg", "2a", 0, 0, 0], ["Ni", "2b", 0, 0, 0.5], ["Pt", "4d", 0, 0.5, 0.25]], "relaxed_in": "r²SCAN", "starting_structure": "a calculated one from the Alexandria database"}, "ground_state": {"method": "r²SCAN", "program": "dft", "energy_above_hull_meV_per_atom": 46}, "notes_on_the_results": {"notes": ["By their coarse meshes of k-points, the list's energies can be several meV off.", "The polarisation is averaged over about 0.1 eV, and is negative since it favours the minority spin.", "This is the lowest state found from seven collinear starts. The list's distances and energies, per Ni, are from rougher runs with fewer k-points, on the structure relaxed from parallel spins. With the two compared states relaxed and with the full k-points, the best other state lies 6.6 meV per Ni higher. The list leaves out further states, from +66 up."]}}